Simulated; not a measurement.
{"formula": "Ag2ZnSiTe4", "space_group": "I-4", "property": "point defect", "of": {"defect": "interstitial H"}, "method": {"name": "r²SCAN+rVV10 supercell at one k-point, searched from several starting structures in PBEsol, corrected for its size, and set against HSE06's band edges", "program": "VASP 6.6.1, with our DFT code for the band edges and the permittivity, and pydefect 0.10.1 for the correction", "known_error": "Hydrogen's levels were 0.07 eV from measured ones on average in eight semiconductors; formation energies were 0.5 eV off for Schottky and Frenkel pairs, nearly all in halides, and a like calculation of neutral oxygen vacancies was 0.8 eV off."}, "notes": ["Charges from +1 to −1 were calculated, in a supercell of 48 atoms whose images lie 11.6 Å apart. There, at one mean-value k-point, away from Γ, VASP relaxed eleven defect structures with PBEsol, and then, with r²SCAN+rVV10, the best at each charge that the defect held. A relaxation stops, often at its first step in the second functional, once it is predicted to gain under 4 meV more in the first or 8 meV in the second, and that gain is counted. One that runs out of steps may have up to 50 meV left. The size correction (after Kumagai and Oba) uses a static permittivity of 11.1 to 11.2 by axis.", "H₂ is taken as no richer than at 1000 K and 1 bar, and all else is at 0 K.", "Only its likeliest places were calculated, so a lower one may have been missed. Only the nearest neighbours are listed, so longer bonds may be left out.", "The remaining notes are on the crystal's structure and ground state.", "r²SCAN+rVV10 puts Cu's and Ag's filled d levels too high, so such a compound's gap is typically 0.6 to 1.1 eV too narrow, and can close.", "With spin–orbit coupling a gap in r²SCAN+rVV10 is usually too narrow, so it needn't be nearer the real one than the gap without."], "structure": {"cell": {"a": 6.303, "c": 11.82}, "sites": [["Ag", "2a", 0, 0, 0], ["Ag", "2c", 0, 0.5, 0.25], ["Zn", "2b", 0, 0, 0.5], ["Si", "2d", 0, 0.5, 0.75], ["Te", "8g", 0.2242, 0.2593, 0.627]], "relaxed_in": "r²SCAN+rVV10", "starting_structure": "a calculated one, made by putting other elements into a structure from the Materials Project or the Crystallography Open Database and relaxing it with the learned potential PET-OMat"}, "values": {"host_band_gap_eV": 1.56, "stable_charges": [1, -1], "transition_levels": [{"charges": "+1/-1", "above_valence_band_eV": 0.53, "below_conduction_band_eV": 1.03}], "formation_energy_with_fermi_level_at_valence_band_top_eV": {"+1": 1.18, "-1": 2.23}, "formation_energy_with_fermi_level_in_mid_gap_eV": 1.45, "growth_for_these_energies": {"favours_the_defect": "most", "chemical_potentials_from_elements_at_0_K_eV": {"H": -0.71}, "in_equilibrium_with": ["H₂ gas at 1000 K and 1 bar"]}}, "ground_state": {"method": "r²SCAN+rVV10", "program": "our DFT code", "energy_above_hull_meV_per_atom": 0, "magnetic_order": "none"}, "notes_on_the_results": {"notes": ["Aligned by the mean electrostatic potential, HSE06's valence-band top lies 0.28 eV below r²SCAN+rVV10's, and its conduction-band bottom 0.19 eV above r²SCAN+rVV10's, whose gap is 1.08 eV with the supercell's settings. These values leave out spin–orbit coupling, which narrows the ground state's gap by 0.18 eV. Unless it is said below, a deep level stays put while those edges move, so its depth changes by that edge's shift.", "The level (+1/−1) takes more than one electron at once (negative U), and there the charge 0 lies 0.48 eV higher by a hydrogen-like estimate.", "At a charge of +1, it has 1 Te at 1.74 Å and 1 Ag at 1.98 Å. At a charge of −1, it has 1 Si at 1.47 Å, and one Si atom has moved 1.0 Å towards it."]}, "run_times": {"this_property": ["Our DFT code, r²SCAN single point, 2 runs (8 atoms): 7 s (36 k-points) and 16 s (200 k-points) on 4 vCPUs (Intel Xeon).", "Our DFT code, r²SCAN single point with band energies, 3 runs (8 atoms): from 10 s (75 k-points, bands at 4 k-points) to 23 s (36 k-points, bands at 62 k-points) on 4 vCPUs (Intel Xeon), summing to 44 s.", "Our DFT code, HSE06 single point with band energies (8 atoms, 75 k-points, bands at 4 k-points): 75 s on 16 vCPUs (Intel Xeon).", "Our DFT code, r²SCAN DFPT Γ-point phonons, permittivity and Born charges with their ground state (8 atoms, 5×5×5 k-mesh, 6×6×6 k-mesh for the field's response in a reduced basis): 12 min on 16 vCPUs (Intel Xeon).", "pydefect, finite-size charge corrections, 11 runs: 2 to 3 s each on 4 vCPUs (Intel Xeon), summing to 23 s.", "Its runs, timed or not, include those on the perfect crystal, and any on an element, but not those behind its hull of competing phases."]}}